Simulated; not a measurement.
{"formula": "CsTlZnBr4", "space_group": "P2_1/m", "property": "electric field gradients and quadrupole couplings", "method": {"name": "r²SCAN+rVV10", "program": "dft", "known_error": "In our tests on 74 crystals, 83 quadrupole couplings of various elements lay typically 10% from the measured ones, and within 25% four times in five, though small ones can be far off."}, "notes": ["The gradients are for atoms at rest. Vzz is the tensor's principal value of largest size. A coupling is the size of eQVzz/h, for the isotope's tabulated quadrupole moment Q (Stone, IAEA, INDC(NDS)-0833, 2021). A site's number counts its element's sites in the structure's order.", "Spin–orbit coupling is left out, which can move the gradients at and beside Tl. In our tests it moved some heavy elements' by next to nothing, and Bi's in Bi₂Se₃ by over half.", "We haven't compared a gradient at Tl with measurement, so the known error doesn't cover it.", "The remaining notes are on the crystal's structure and ground state.", "Without spin–orbit coupling, the gap in r²SCAN+rVV10 of a halide of Tl or Pb is typically about 10% too narrow.", "With spin–orbit coupling a gap in r²SCAN+rVV10 is usually too narrow, so it needn't be nearer the real one than the gap without."], "values": {"sites": {"Cs": {"Vzz_1e21_V_per_m2": 3.17, "asymmetry": 0.2, "isotope": "133Cs", "quadrupole_coupling_size_MHz": 0.263, "highest_NQR_line_MHz": 0.056}, "Tl": {"Vzz_1e21_V_per_m2": 7.71, "asymmetry": 0.32}, "Zn": {"Vzz_1e21_V_per_m2": 0.92, "asymmetry": 0.34, "isotope": "67Zn", "quadrupole_coupling_size_MHz": 2.71, "highest_NQR_line_MHz": 0.796}, "Br1": {"Vzz_1e21_V_per_m2": 18.1, "asymmetry": 0.37, "Vzz_axis": "towards a neighbouring Zn", "isotope": "79Br", "quadrupole_coupling_size_MHz": 135, "highest_NQR_line_MHz": 69.1}, "Br2": {"Vzz_1e21_V_per_m2": 21.8, "asymmetry": 0.08, "Vzz_axis": "towards a neighbouring Zn", "isotope": "79Br", "quadrupole_coupling_size_MHz": 163, "highest_NQR_line_MHz": 81.5}, "Br3": {"Vzz_1e21_V_per_m2": 19.0, "asymmetry": 0.23, "Vzz_axis": "towards a neighbouring Zn", "isotope": "79Br", "quadrupole_coupling_size_MHz": 142, "highest_NQR_line_MHz": 71.5}}}, "structure": {"cell": {"a": 6.661, "b": 7.456, "c": 10.356, "beta": 112.98}, "sites": [["Cs", "2e", 0.1719, 0.25, 0.4051], ["Tl", "2e", 0.3107, 0.25, 0.9712], ["Zn", "2e", 0.6691, 0.25, 0.7874], ["Br", "2e", 0.8702, 0.25, 0.0387], ["Br", "2e", 0.8922, 0.25, 0.6548], ["Br", "4f", 0.442, 0.5119, 0.7308]], "relaxed_in": "r²SCAN+rVV10", "starting_structure": "a calculated one from the Alexandria database"}, "ground_state": {"method": "r²SCAN+rVV10", "program": "dft", "energy_above_hull_meV_per_atom": 0, "magnetic_order": "none"}, "notes_on_the_results": {"notes": ["By Löwdin's projections, Br1's p orbital along the axis of Vzz holds 1.76 electrons, and the two across it 1.86 each on average; Br2's p orbital along the axis of Vzz holds 1.75 electrons, and the two across it 1.88 each on average; Br3's p orbital along the axis of Vzz holds 1.77 electrons, and the two across it 1.86 each on average. These counts move charge from anions to cations, so they compare only between sites with like neighbours, and to about 0.03 electron. In our tests an imbalance of under 0.2 electron followed the gradient poorly."]}, "run_times": {"this_property": ["r²SCAN+rVV10 single point with electric field gradients (14 atoms, 90 k-points): 14 s on 16 vCPUs (Intel Xeon).", "r²SCAN+rVV10 single point (14 atoms, 90 k-points): 14 s on 16 vCPUs (Intel Xeon).", "Together these used 7.5 vCPU-minutes."]}}